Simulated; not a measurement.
{"formula": "CsAgMnCl6", "space_group": "P312", "property": "electric field gradients and quadrupole couplings", "method": {"name": "r²SCAN+U+rVV10 (U = 1.7 eV on Mn)", "program": "dft", "known_error": "In our tests on 74 crystals, none a known magnet or with a U, 83 quadrupole couplings lay typically 10% from the measured ones, but small ones can be far off, and in four salts with nearly degenerate d orbitals Fe's Mössbauer splittings were mostly 1.6 to 3 times too large."}, "notes": ["The gradients are for atoms at rest. Vzz is the tensor's principal value of largest size. A coupling is the size of eQVzz/h, for the isotope's tabulated quadrupole moment Q (Stone, IAEA, INDC(NDS)-0833, 2021).", "The gradients are those of the magnetic state, whose order, uneven filling of the orbitals or slight distortion can give a site a gradient or an asymmetry that the structure's symmetry forbids. Where it makes a site's atoms differ, the largest is given. An NQR line leaves out the hyperfine field of that order, which would split it.", "The remaining notes are on the crystal's structure and ground state.", "r²SCAN+U+rVV10 can choose the wrong magnetic order, or give one to a crystal that really has none."], "caution": "The crystal's structure or ground state is in some doubt; see the notes after the results.", "structure": {"cell": {"a": 6.504, "c": 7.686}, "sites": [["Cs", "1a", 0, 0, 0], ["Ag", "1d", "1/3", "2/3", 0.5], ["Mn", "1f", "2/3", "1/3", 0.5], ["Cl", "6l", 0.3774, 0.0061, 0.6864]], "relaxed_in": "r²SCAN+U+rVV10 (U = 1.7 eV on Mn)", "starting_structure": "a calculated one from the Alexandria database"}, "values": {"sites": {"Cs": {"Vzz_1e21_V_per_m2": -6.88, "asymmetry": 0.0, "isotope": "133Cs", "quadrupole_coupling_size_MHz": 0.571, "highest_NQR_line_MHz": 0.122}, "Ag": {"Vzz_1e21_V_per_m2": 1.51, "asymmetry": 0.0}, "Mn": {"Vzz_1e21_V_per_m2": 0.31, "asymmetry": 0.0, "isotope": "55Mn", "quadrupole_coupling_size_MHz": 2.51, "highest_NQR_line_MHz": 0.752}, "Cl": {"Vzz_1e21_V_per_m2": 14.0, "asymmetry": 0.7, "Vzz_axis": "at 58° to its shortest bond (to Mn)", "isotope": "35Cl", "quadrupole_coupling_size_MHz": 27.7, "highest_NQR_line_MHz": 15.0}}}, "ground_state": {"method": "r²SCAN+U+rVV10", "program": "dft", "energy_above_hull_meV_per_atom": 109, "magnetic_order": "ferrimagnetic", "kind_of_order_is_decided_in_this_method": false}, "notes_on_the_results": {"notes": ["By Löwdin's projections, Cl's p orbital along the axis of Vzz holds 1.69 electrons, and the two across it 1.90 each on average. These counts move charge from anions to cations, so they compare only between sites with like neighbours, and to about 0.03 electron. In our tests such counts followed large changes of a gradient, but not always those of about 10%.", "The remaining notes are on the crystal's structure and ground state.", "The magnetic order is undecided, since the lowest states are too close to rank with confidence.", "The electrons with a U may settle in several states, and this is the lowest that a search found in this cell.", "The crystal has moments on Ag, which has no U, and in our tests on such compounds so narrow a gap in r²SCAN+U+rVV10 was typically a seventh of HSE06's."]}, "run_times": {"this_property": ["r²SCAN+U+rVV10 single point with electric field gradients, 2 runs (9 atoms, spin-polarised): 2.0 min (900 k-points) and 2.9 min (1,536 k-points) on 16 vCPUs (Intel Xeon).", "r²SCAN+U+rVV10 single point (9 atoms, 8×8×8 k-mesh, spin-polarised): 60 s on 16 vCPUs (Intel Xeon).", "Together these used 95 vCPU-minutes."]}}